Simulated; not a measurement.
{"formula": "MgSc2S4", "space_group": "Fd-3m", "property": "Seebeck coefficient against doping and temperature", "of": {"carriers": "electrons"}, "method": {"name": "Boltzmann equation at a constant relaxation time, on HSE06's bands with spin–orbit coupling, as our own script fitted them to its levels and r²SCAN's", "program": "The DFT code and BoltzTraP2 26.3.1", "known_error": "In our only tests with gaps over 1 eV in r²SCAN, on three oxides and TiCoSb, whose gaps reach 2.2 eV, it fell short of all 14 measured coefficients, typically by a third."}, "notes": ["BoltzTraP2 interpolated the bands from 38 k-points that symmetry leaves distinct, and misses further points near the edges by about 1 meV.", "Each mass is that of one parabolic band with as many electrons and the same conductivity or Seebeck coefficient.", "While one sign of carrier conducts, the coefficient depends on how the relaxation time changes with energy, and not on its length. The second set of values has scattering in proportion to the density of states, which in doped crystals missed measurements by more, nearly always falling short, and sometimes had the wrong sign.", "Doping only moves the Fermi level in the static crystal's bands, which is crude at 10²¹ per cm³. Phonon drag and polarons are left out, and whether the crystal can be so doped or so heated isn't calculated.", "The remaining notes are on the crystal's structure and ground state.", "The gap in r²SCAN is typically 20 to 30% too narrow, by our tests."], "structure": {"origin_choice": 2, "cell": {"a": 10.663}, "sites": [["Mg", "8a", 0.125, 0.125, 0.125], ["Sc", "16d", 0.5, 0.5, 0.5], ["S", "32e", 0.2577, 0.2577, 0.2577]], "relaxed_in": "r²SCAN", "starting_structure": "a measured one from the Crystallography Open Database"}, "values": {"net_doping_per_cm3": [1e+18, 1e+19, 1e+20, 1e+21], "seebeck_coefficient_microvolt_per_K": {"300 K": [-415, -225, -89, -45], "600 K": [-538, -344, -183, -87], "900 K": [-630, -434, -254, -121]}, "seebeck_coefficient_with_scattering_by_density_of_states_microvolt_per_K": {"300 K": [-356, -169, -32, -19], "600 K": [-449, -254, -85, -37], "900 K": [-515, -319, -140, -52]}, "conductivity_over_relaxation_time_1e18_per_ohm_m_s": {"300 K": [0.049, 0.48, 4.2, 36], "600 K": [0.043, 0.43, 4.0, 35], "900 K": [0.04, 0.4, 3.8, 35]}, "fermi_level_above_the_conduction_band_bottom_eV": {"300 K": [-0.06, 0.01, 0.13, 0.36], "600 K": [-0.18, -0.06, 0.09, 0.35], "900 K": [-0.34, -0.16, 0.04, 0.33]}, "conductivity_mass_in_electron_masses": {"300 K": [0.58, 0.59, 0.67, 0.79], "600 K": [0.65, 0.65, 0.7, 0.8], "900 K": [0.71, 0.71, 0.73, 0.82]}, "seebeck_mass_in_electron_masses": {"300 K": [0.54, 0.55, 0.68, 1.5], "600 K": [0.71, 0.72, 0.89, 1.5], "900 K": [0.96, 0.97, 1.1, 1.5]}, "highest_power_factor_over_relaxation_time_1e10_W_per_m_K2_s": {"300 K": 7.3, "600 K": 27, "900 K": 51}, "doping_at_that_power_factor_per_cm3": {"300 K": 6e+20, "600 K": 1e+21, "900 K": 1e+21}, "seebeck_coefficient_at_that_power_factor_microvolt_per_K": {"300 K": -57, "600 K": -87, "900 K": -121}, "with_a_coefficient_of_at_least_100_microvolt_per_K": {"highest_power_factor_over_relaxation_time_1e10_W_per_m_K2_s": {"300 K": 3.1, "600 K": 26}, "doping_at_that_power_factor_per_cm3": {"300 K": 7e+19, "600 K": 7e+20}, "seebeck_coefficient_at_that_power_factor_microvolt_per_K": {"300 K": -101, "600 K": -100}}, "gap_of_these_bands_eV": 2.59}, "ground_state": {"method": "r²SCAN", "program": "dft", "energy_above_hull_meV_per_atom": 0, "magnetic_order": "none"}, "notes_on_the_results": {"notes": ["The bands are r²SCAN's, corrected by a fit to HSE06's own levels at 33 k-points. Near the edges the fit misses a point that is left out of it by about 1 meV, on average.", "The bands have a gap of 2.59 eV, against a gap of 1.96 eV in r²SCAN with spin–orbit coupling.", "Within 0.3 eV of their bottom, the conduction bands have minima at Γ (one valley) and at Γ (one valley, shared by 2 bands, 0.19 eV higher).", "The highest power factor is sought among the dopings of 10¹⁷ to 10²¹ per cm³ that give the coefficient the carriers' own sign, and leave the Fermi level within 0.5 eV of the gap. At 600 and 900 K it is still rising at one of those limits. At 300 and 600 K its coefficient is under 100 μV/K in size, so the carriers' own conduction of heat would leave a poor thermoelectric."]}, "run_times": {"this_property": ["r²SCAN+SOC single point with band energies, 3 runs (14 atoms, 3×3×3 k-mesh): from 7 s (bands at 10 k-points) to 17 s (bands at 50 k-points) on 16 vCPUs (AMD EPYC), summing to 31 s.", "r²SCAN+SOC single point with band energies (14 atoms, 3×3×3 k-mesh, bands at 3 k-points): 12 s on 4 vCPUs (AMD EPYC).", "Gaussian-process model of a hybrid's correction to the bands, 3 runs: 1 s each on 4 vCPUs (Intel Xeon), summing to 3 s.", "HSE06+SOC single point with band energies, 2 runs (14 atoms, 16 k-points, light settings): 87 s (bands at 12 k-points) and 2.3 min (bands at 18 k-points) on 16 vCPUs (AMD EPYC).", "BoltzTraP2, band interpolation and Boltzmann transport (14 atoms, 10 bands, 38 irreducible k-points): 3 s on 4 vCPUs (Intel Xeon).", "BoltzTraP2, band interpolation and search for valleys (14 atoms, 10 bands, 38 irreducible k-points): 2 s on 4 vCPUs (Intel Xeon).", "Together these used 70 vCPU-minutes."]}}